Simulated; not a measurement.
{"formula": "Yb3Re2O10", "space_group": "C2/m", "property": "orbital make-up of the electronic states", "method": {"name": "r²SCAN, with Löwdin's projections of the states", "program": "our DFT code", "known_error": "In our tests on 61 crystals, our DFT code and VASP agreed within 0.05 eV on a centre and 1 point on a share nine times in ten, but another choice of orbitals often changes a share by 10 to 60% of itself, and typically moves a centre by 0.1 eV, or by 0.3 for an early metal's d and 0.7 for a metal's p."}, "notes": ["Our DFT code projects the states on free atoms' orbitals, made orthogonal by Löwdin's method, and our own script averages over energy, so counts and shares are approximate.", "A shell's centre is the mean energy of the middle 80% of its filled states, over all its element's atoms, and its marks are the means around their 10% and 90% points. Its count includes its share of the bonds, so a formally empty shell has one too.", "What a shell has below the lowest energy that is counted, as in the 2s bands of N, O and F, is left out, so its count can be short.", "Energies are from the Fermi level, and states are counted down to −12 eV. A shell may have gaps between its marks, so its centre is a mean and needn't be a level. Weight in a distant band can pull a mark far out, and the centre too.", "Densities of states are of both spins, and are converged to about 5%, except beside narrow peaks and in dips. Those at the Fermi level are averaged over about 0.1 eV, so beside a steep edge they take in its tail.", "The rest of the states lies in shells that aren't named, such as most elements' outer s, or in no orbital, as between the atoms. Most metals' empty p shells aren't projected on, so their neighbours' counts and shares take in part of that weight.", "The d shell of Yb is wide enough to take in part of the neighbours' states, so its weight in the filled states and at the Fermi level can be too high.", "These states are calculated without spin–orbit coupling, which would split Re 5d and Yb 4f.", "The remaining notes are on the crystal's structure and ground state.", "r²SCAN binds trivalent Yb too weakly, by about 0.6 eV for each Yb atom beyond its usual error, and divalent YbCl₂ by 0.4, in our tests against measurement. It also puts Yb's filled 4f levels too high, which narrows the gap of a compound of divalent Yb or closes it.", "r²SCAN can give a metal moments that are too large, or that the real one lacks, and can choose the wrong order."], "caution": "The crystal's structure or ground state is in some doubt; see the notes after the results.", "structure": {"cell": {"a": 7.604, "b": 7.39, "c": 6.957, "beta": 112.62}, "sites": [["Yb", "2a", 0, 0, 0], ["Yb", "4h", 0, 0.2543, 0.5], ["Re", "4i", 0.3636, 0, 0.8171], ["O", "4i", 0.0942, 0, 0.7155], ["O", "4i", 0.3332, 0, 0.5228], ["O", "4i", 0.3414, 0, 0.0856], ["O", "8j", 0.1202, 0.2553, 0.2105]], "relaxed_in": "r²SCAN", "starting_structure": "a guess, made by putting other elements into another crystal's structure, and relaxing or resizing it with learned potentials"}, "values": {"filled_shells": {"Yb 5d": {"electrons_per_atom": 0.9, "centre_eV": -5.11, "lower_mark_eV": -7.5, "upper_mark_eV": -2.7}, "Yb 4f": {"electrons_per_atom": 13.3, "centre_eV": -1.46, "lower_mark_eV": -2.2, "upper_mark_eV": -0.8}, "Re 5d": {"electrons_per_atom": 4.1, "centre_eV": -6.45, "lower_mark_eV": -7.9, "upper_mark_eV": -2.0}, "O 2p": {"electrons_per_atom": 4.8, "centre_eV": -4.5, "lower_mark_eV": -7.3, "upper_mark_eV": -2.5}}, "states_at_the_fermi_level_per_eV_per_atom": 0.94, "mean_states_per_eV_per_atom_in_ranges_from_the_fermi_level": {"−1.5 to 0 eV": 0.93, "−0.3 to 0 eV": 0.24, "0 to 0.3 eV": 0.72, "0 to 1.5 eV": 0.4}, "shares_at_the_fermi_level_percent": {"Yb 4f": 91, "O 2p": 5, "Re 5d": 3, "Yb 5d": 1, "the rest": 1}, "states_at_the_fermi_level_per_eV_per_atom_of_its_element": {"Yb 5d": 0.03, "Yb 4f": 4.28, "Re 5d": 0.21, "O 2p": 0.069}}, "ground_state": {"method": "r²SCAN", "program": "our DFT code", "energy_above_hull_meV_per_atom": 61, "magnetic_order": "ferromagnetic", "kind_of_order_is_decided_in_this_method": false}, "notes_on_the_results": {"notes": ["Within 1.5 eV of the Fermi level the density of states, per eV and atom and averaged over about 0.1 eV, is highest (3.66) at the lower end of that range. Unaveraged, it is under 0.002, as in a gap or a very light band, from about −0.63 to −0.08 eV.", "The remaining notes are on the crystal's structure and ground state.", "The magnetic order is undecided, since the lowest states are too close to rank with confidence.", "With an open 4f shell on Yb, the crystal may really have a gap: in our tests r²SCAN left none in NaYbS₂, to which HSE06 gave 2.2 eV."]}, "run_times": {"this_property": ["Our DFT code, r²SCAN single point with density of states (15 atoms, 294 k-points, 1,690-point k-mesh for the density of states, spin-polarised): 4.0 min on 16 vCPUs (Intel Xeon)."]}}